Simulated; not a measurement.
{"formula": "SrIn2O4", "space_group": "Pnma", "property": "relaxed structure and ground state", "method": {"name": "HSEsol", "program": "dft", "in_general": "The crystal is relaxed with density functional theory in a plane-wave PAW code, using HSEsol, a hybrid of PBEsol with a quarter of exact exchange at short range, with spin. DFT starts from a learned potential's guess (PET-MAD or PET-OMat) where that lies near the starting structure, and from the starting structure too where the guess goes far. A few collinear magnetic orders are tried wherever a moment survives, and the relaxation keeps the starting symmetry unless such an order lowers it. All this is at 0 K, for perfectly ordered crystals, without zero-point energy, spin–orbit coupling, a Hubbard U or long-range dispersion forces. Here r²SCAN relaxes each crystal first and searches its magnetic orders. HSEsol then relaxes it again on a coarser k-mesh, and its energy is corrected to the usual mesh by the change that r²SCAN shows between the two. In HSE06, where we tested it, that leaves an error of about 2 meV per atom in an insulator, and up to 20 in a metal. Where both functionals give a crystal no moments and a gap of over 0.15 eV, and r²SCAN shows that the coarser mesh displaces its structure, that is corrected in the same way.", "caveats": ["HSEsol keeps HSE06's screening length, which HSE06's authors chose partly by its agreement with 13 solids' measured band gaps, and this crystal may have been among them."]}, "values": {"volume_Å3_per_atom": 12.87, "density_g_per_cm3": 7.03, "formation_energy_eV_per_atom": -2.111, "band_gap_eV": 3.6, "least_direct_gap_eV": 3.65, "magnetic_order": "none"}, "structure": {"cell": {"a": 9.741, "b": 3.242, "c": 11.413}, "sites": [["Sr", "4c", 0.2441, 0.25, 0.1527], ["In", "4c", 0.0695, 0.25, 0.3886], ["In", "4c", 0.0812, 0.25, 0.8938], ["O", "4c", 0.0805, 0.25, 0.5744], ["O", "4c", 0.2934, 0.25, 0.8333], ["O", "4c", 0.3791, 0.25, 0.521], ["O", "4c", 0.4773, 0.25, 0.2828]], "relaxed_in": "HSEsol", "starting_structure": "a measured one from the Crystallography Open Database", "before_relaxation": {"space_group": "Pnma", "cell": {"a": 9.809, "b": 3.265, "c": 11.449}, "sites": [["Sr", "4c", 0.2447, 0.25, 0.1528], ["In", "4c", 0.0708, 0.25, 0.3889], ["In", "4c", 0.0804, 0.25, 0.8936], ["O", "4c", 0.083, 0.25, 0.571], ["O", "4c", 0.296, 0.25, 0.827], ["O", "4c", 0.379, 0.25, 0.519], ["O", "4c", 0.477, 0.25, 0.278]]}}, "measured": ["Measured at an unlisted temperature: a = 9.809 Å, b = 3.265 Å and c = 11.449 Å (Zeitschrift für anorganische und allgemeine Chemie, 1973; COD 2002261). The relaxed volume is 1.7% smaller. In the measured cell, the relaxed fractional coordinates put every atom within 0.08 Å of its measured place."], "notes_on_the_results": {"notes": ["Relaxed SrIn₂O₄: space group Pnma, 28 atoms in the primitive cell, 12.87 Å³ per atom, 7.03 g/cm³", "Neighbours: Sr has 8 O at 2.52 to 2.71 Å. In1 and In2 have 6 O at 2.12 to 2.22 Å [InO₆ octahedron, angles 81 to 105°]. O1, O2 and O3 have 3 In at 2.12 to 2.22 Å and 2 Sr at 2.52 to 2.65 Å. O4 has 3 In (2 at 2.13 and 1 at 2.15 Å) and 2 Sr at 2.70 and 2.71 Å. The shortest Sr–In distance is 3.18 Å, Sr–Sr 3.24 Å and In–In 3.24 Å.", "Formation energy: −2.111 eV per atom, from fcc Sr (space group Fm-3m, ferromagnetic in the lowest state that our search found in HSEsol, unlike the real metal), tetragonal In (space group I4/mmm) and O₂ molecules.", "Magnetism: no moments.", "r²SCAN had relaxed the crystal to 13.29 Å³ per atom.", "Band gap (HSEsol): 3.60 eV, indirect, from a point near k = (0, 0.19, 0.4) to Γ. The least direct gap is 3.65 eV, at Γ. On this structure r²SCAN's gap is 2.81 eV, and its least direct gap is 2.86 eV. Here k is in the reciprocal axes of the conventional cell."]}, "run_times": {"this_calculation": ["r²SCAN single point, 2 runs (28 atoms): 6 s (24 k-points, spin-polarised) and 20 s (108 k-points) on 16 vCPUs (AMD EPYC).", "r²SCAN single point, 2 runs (28 atoms): 7 s (12 k-points) and 46 s (108 k-points) on 4 vCPUs.", "r²SCAN relaxation (28 atoms, 24 k-points, 4 steps): 37 s on 4 vCPUs (Intel Xeon Platinum 8175M).", "HSEsol relaxation (28 atoms, 12 k-points, 6 steps): 9.8 min on 16 vCPUs (AMD EPYC).", "r²SCAN single point with band energies, 2 runs (28 atoms, 24 k-points): 19 s (bands at 37 k-points) and 33 s (bands at 71 k-points) on 16 vCPUs.", "r²SCAN single point with band energies (28 atoms, 24 k-points, bands at 10 k-points): 10 s on 4 vCPUs (AMD EPYC).", "HSEsol single point with band energies (28 atoms, 24 k-points, bands at 3 k-points): 1.9 min on 16 vCPUs (AMD EPYC).", "Together these used 3.6 vCPU-hours."]}}